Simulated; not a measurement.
{"formula": "AuScSnS3", "space_group": "Cmcm", "property": "Mössbauer parameters", "of": {"nucleus": "197Au"}, "method": {"name": "r²SCAN", "program": "dft", "known_error": "Those of linear gold(I) were 11 to 38% too small, and those of square-planar gold(III) up to 1.9 mm/s off, most of all where the measured one is near zero."}, "notes": ["Spin–orbit coupling is left out, which can move the gradients at and beside Au and Sn. In our tests it moved some heavy elements' by next to nothing, and Bi's in Bi₂Se₃ by over half."], "values": {"sites": {"Au": {"isomer_shift_mm_per_s": null, "quadrupole_splitting_mm_per_s": -4.45, "Vzz_1e21_V_per_m2": -41.9, "asymmetry": 0.03, "Vzz_axis": "along c (towards a neighbouring S)"}}}, "structure": {"cell": {"a": 3.824, "b": 14.033, "c": 10.024}, "sites": [["Au", "4c", 0, 0.3418, 0.25], ["Sc", "4a", 0, 0, 0], ["Sn", "4c", 0, 0.6839, 0.25], ["S", "4c", 0, 0.0511, 0.25], ["S", "8f", 0, 0.3751, 0.0217]], "relaxed_in": "r²SCAN", "starting_structure": "a calculated one from the Open Quantum Materials Database"}, "ground_state": {"method": "r²SCAN", "program": "dft", "energy_above_hull_meV_per_atom": 39, "magnetic_order": "none"}, "notes_on_the_results": {"notes": ["The parameters are for atoms at rest. Velocities are for the γ ray of 77.3 keV. The splitting has the sign of eQVzz, for the ground level's tabulated quadrupole moment Q of +547 mb (Stone, IAEA, INDC(NDS)-0833, 2021).", "At Au the isomer shift comes out as +1.86 mm/s.", "By Löwdin's projections in the DFT code, Au's d orbitals hold 9.62 electrons, and dxy + dx²−y² − (dxz + dyz)/2 − dz² is +0.18, with z along the axis of Vzz. These counts move charge from anions to cations, so they compare only between sites with like neighbours, and to about 0.03 electron. A positive imbalance makes Vzz more positive, but uneven p orbitals, which aren't counted, often outweigh it.", "The isomer shift is against a source in Pt, from the density at the nucleus by a straight line that is fitted to the measured shifts of 12 sites. It misses those by nearly a fifth of their range, so the shift isn't given as a value.", "The remaining notes are on the crystal's structure and ground state.", "At its size, the gap in r²SCAN is typically 20 to 40% too narrow, by our tests, and can be under half the real one."]}, "run_times": {"this_property": ["r²SCAN single point with electric field gradients (12 atoms, 144 k-points): 25 s on 4 vCPUs (Intel Xeon).", "r²SCAN single point (12 atoms, 144 k-points): 20 s on 4 vCPUs (AMD EPYC).", "Together these used 3.0 vCPU-minutes."]}}